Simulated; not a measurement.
{"material": "amorphous Tb₀.₈Si₀.₂O₁.₆ on GaN", "family": "amorphous insulators on GaN and silicon carbide", "design": {"channel": "GaN", "host": "Tb", "guest": "Si", "share": 0.2, "nitrogen": 0}, "what": "one periodic stack of amorphous Tb₀.₈Si₀.₂O₁.₆ and GaN(0001), with two interfaces", "formula": "Ga120Tb32H18N120O73Si8", "method": "Quenched from the melt with the learned potential PET-MAD, and partly relaxed in r²SCAN (our DFT code) with the channel's inner planes held. The barriers use this stack's line-up, HSE06 edges for the channel, and dielectric-dependent PBE0 edges for the vibrating glass. The channel is two mirrored halves, whose backs are capped with hydrogen and face each other across a gap.", "check_against_measurements": {"summary": "Barriers for holes were compared with 18 photoemission values from three groups, mostly of simple oxides on GaN. A change of insulator within one group's values was 0.63 eV off, against 1.03 eV for predicting no change, but among the metal oxides alone it was hardly better than predicting no change. Barriers for electrons failed the same check (1.6 eV off, no better than no change), and oxynitrides, the interface's own dipole and the other properties are unchecked.", "properties": {"barrier for holes": {"bar": "missed, with an error in a change of 0.63 eV, where 0.5 was allowed and predicting no change gives 1.03", "least_change_taken_as_resolved": "0.65 eV"}}, "failed": {"barrier for electrons": "an error in a change of 1.63 eV, against a bar of 0.50 and 1.60 for predicting no change"}}, "known_limit": "Against 12 measured cases on GaN and SiC, ten of this method's conduction edges were within about 0.8 eV, as often high as low. MgO's was about 3 eV too low, and that of an oxide of Al and Ti 1.5 eV too high. So a change in the barrier for electrons between insulators was no better than predicting none. Where our DFT code holds a lanthanide's 4f shell in the core, it uses pslibrary's PAW files with an added f projector. That projector was set by agreement with VASP, so a repeat in VASP isn't wholly independent.", "caveats": ["The learned potential treated Tb as Y. DFT has Tb with its 4f shell in the core, so the edges leave out any 4f levels.", "By our own rule, a cell is partly crystallised if its cations' strongest Bragg peak is over half a perfect crystal's. Glassy ones have 0.15 to 0.4 of it, and some lie between.", "The hybrid's gaps of these glasses can miss those of real films by about 2 eV either way. Silica's is 9.9 eV against a measured 8.9 (Afanas'ev and Stesmans, 2000), and MgO's barriers on GaN are 2.3 eV for holes and 0.1 for electrons, against a measured 1.2 and 2.8 (Supardan and colleagues, 2019)."], "quench_ps": 13.8, "partly_crystallised": false, "strongest_bragg_peak_of_the_cations": 0.352, "barriers_ev": {"electrons": 1.395, "holes": 1.495}, "r2scan_gap_at_one_k_point_ev": 2.173, "largest_force_left_ev_angstrom": 0.1, "structure_from_learned_potential": {"lattice_angstrom": [[9.567, 5.524, 0.0], [-9.567, 5.524, 0.0], [0.0, 0.0, 46.813]], "sites_fractional": [["Ga", 0.0005, 0.5056, 0.6006], ["Ga", 0.1728, 0.8327, 0.5991], ["Ga", 0.9983, 0.9985, 0.5989], ["Ga", 0.1685, 0.3366, 0.6], ["Ga", 0.3362, 0.6695, 0.5989], ["Ga", 0.3345, 0.168, 0.6013], ["Ga", 0.4976, 0.4997, 0.5994], ["Ga", 0.67, 0.8383, 0.601], ["Ga", 0.5085, 0.0023, 0.6009], ["Ga", 0.6621, 0.3326, 0.6015], ["Ga", 0.8319, 0.665, 0.5905], ["Ga", 0.8386, 0.1807, 0.599], ["N", 0.1682, 0.6672, 0.585], ["N", 0.3383, 0.0027, 0.5869], ["N", 0.1673, 0.1666, 0.5866], ["N", 0.3341, 0.501, 0.5851], ["N", 0.5044, 0.8357, 0.5856], ["N", 0.4979, 0.3337, 0.586], ["N", 0.6665, 0.6698, 0.5857], ["N", 0.8346, 0.0061, 0.5863], ["N", 0.6671, 0.1714, 0.5856], ["N", 0.8303, 0.4969, 0.5853], ["N", 0.0024, 0.8318, 0.5851], ["N", 0.0059, 0.3425, 0.5853], ["Ga", 0.1668, 0.6662, 0.5439], ["Ga", 0.335, 0.0012, 0.5447], ["Ga", 0.1678, 0.1675, 0.5446], ["Ga", 0.3328, 0.4998, 0.544], ["Ga", 0.5005, 0.834, 0.5442], ["Ga", 0.4997, 0.3328, 0.5445], ["Ga", 0.664, 0.6672, 0.5431], ["Ga", 0.833, 0.001, 0.5444], ["Ga", 0.6662, 0.1669, 0.5443], ["Ga", 0.8329, 0.4965, 0.5432], ["Ga", 0.0026, 0.8352, 0.5428], ["Ga", 0.0013, 0.3346, 0.5441], ["N", 0.0, 0.5, 0.5302], ["N", 0.1667, 0.8333, 0.5302], ["N", 0.0, 0.0, 0.5302], ["N", 0.1667, 0.3333, 0.5302], ["N", 0.3333, 0.6667, 0.5302], ["N", 0.3333, 0.1667, 0.5302], ["N", 0.5, 0.5, 0.5302], ["N", 0.6667, 0.8333, 0.5302], ["N", 0.5, 0.0, 0.5302], ["N", 0.6667, 0.3333, 0.5302], ["N", 0.8333, 0.6667, 0.5302], ["N", 0.8333, 0.1667, 0.5302], ["Ga", 0.0, 0.5, 0.4884], ["Ga", 0.1667, 0.8333, 0.4884], ["Ga", 0.0, 0.0, 0.4884], ["Ga", 0.1667, 0.3333, 0.4884], ["Ga", 0.3333, 0.6667, 0.4884], ["Ga", 0.3333, 0.1667, 0.4884], ["Ga", 0.5, 0.5, 0.4884], ["Ga", 0.6667, 0.8333, 0.4884], ["Ga", 0.5, 0.0, 0.4884], ["Ga", 0.6667, 0.3333, 0.4884], ["Ga", 0.8333, 0.6667, 0.4884], ["Ga", 0.8333, 0.1667, 0.4884], ["N", 0.1667, 0.6667, 0.4747], ["N", 0.3333, 1.0, 0.4747], ["N", 0.1667, 0.1667, 0.4747], ["N", 0.3333, 0.5, 0.4747], ["N", 0.5, 0.8333, 0.4747], ["N", 0.5, 0.3333, 0.4747], ["N", 0.6667, 0.6667, 0.4747], ["N", 0.8333, 1.0, 0.4747], ["N", 0.6667, 0.1667, 0.4747], ["N", 0.8333, 0.5, 0.4747], ["N", 0.0, 0.8333, 0.4747], ["N", 1.0, 0.3333, 0.4747], ["Ga", 0.1667, 0.6667, 0.4329], ["Ga", 0.3333, 1.0, 0.4329], ["Ga", 0.1667, 0.1667, 0.4329], ["Ga", 0.3333, 0.5, 0.4329], ["Ga", 0.5, 0.8333, 0.4329], ["Ga", 0.5, 0.3333, 0.4329], ["Ga", 0.6667, 0.6667, 0.4329], ["Ga", 0.8333, 1.0, 0.4329], ["Ga", 0.6667, 0.1667, 0.4329], ["Ga", 0.8333, 0.5, 0.4329], ["Ga", 0.0, 0.8333, 0.4329], ["Ga", 1.0, 0.3333, 0.4329], ["N", 0.0, 0.5, 0.4192], ["N", 0.1667, 0.8333, 0.4192], ["N", 0.0, 0.0, 0.4192], ["N", 0.1667, 0.3333, 0.4192], ["N", 0.3333, 0.6667, 0.4192], ["N", 0.3333, 0.1667, 0.4192], ["N", 0.5, 0.5, 0.4192], ["N", 0.6667, 0.8333, 0.4192], ["N", 0.5, 0.0, 0.4192], ["N", 0.6667, 0.3333, 0.4192], ["N", 0.8333, 0.6667, 0.4192], ["N", 0.8333, 0.1667, 0.4192], ["Ga", 0.0, 0.5, 0.3774], ["Ga", 0.1667, 0.8333, 0.3774], ["Ga", 0.0, 0.0, 0.3774], ["Ga", 0.1667, 0.3333, 0.3774], ["Ga", 0.3333, 0.6667, 0.3774], ["Ga", 0.3333, 0.1667, 0.3774], ["Ga", 0.5, 0.5, 0.3774], ["Ga", 0.6667, 0.8333, 0.3774], ["Ga", 0.5, 0.0, 0.3774], ["Ga", 0.6667, 0.3333, 0.3774], ["Ga", 0.8333, 0.6667, 0.3774], ["Ga", 0.8333, 0.1667, 0.3774], ["N", 0.1667, 0.6667, 0.3638], ["N", 0.3333, 1.0, 0.3638], ["N", 0.1667, 0.1667, 0.3638], ["N", 0.3333, 0.5, 0.3638], ["N", 0.5, 0.8333, 0.3638], ["N", 0.5, 0.3333, 0.3638], ["N", 0.6667, 0.6667, 0.3638], ["N", 0.8333, 1.0, 0.3638], ["N", 0.6667, 0.1667, 0.3638], ["N", 0.8333, 0.5, 0.3638], ["N", 0.0, 0.8333, 0.3638], ["N", 1.0, 0.3333, 0.3638], ["H", 0.3333, 1.0, 0.342], ["H", 0.1667, 0.1667, 0.342], ["H", 0.3333, 0.5, 0.342], ["H", 0.5, 0.8333, 0.342], ["H", 0.6667, 0.6667, 0.342], ["H", 0.6667, 0.1667, 0.342], ["H", 0.8333, 0.5, 0.342], ["H", 0.0, 0.8333, 0.342], ["H", 1.0, 0.3333, 0.342], ["Ga", 0.992, 0.4874, 0.9982], ["Ga", 0.1564, 0.8166, 0.9986], ["Ga", 0.0121, 0.9947, 0.9975], ["Ga", 0.161, 0.3276, 0.0001], ["Ga", 0.3322, 0.664, 0.9993], ["Ga", 0.3306, 0.164, 0.0081], ["Ga", 0.4933, 0.4927, 0.9992], ["Ga", 0.6687, 0.8309, 0.9994], ["Ga", 0.4977, 0.9992, 0.0], ["Ga", 0.6624, 0.3259, 0.9987], ["Ga", 0.8321, 0.6586, 0.9994], ["Ga", 0.8343, 0.1558, 1.0], ["N", 0.1614, 0.6559, 0.0131], ["N", 0.3246, 0.9917, 0.0132], ["N", 0.1645, 0.1645, 0.015], ["N", 0.3294, 0.4953, 0.0135], ["N", 0.5003, 0.8321, 0.0133], ["N", 0.4982, 0.3305, 0.0144], ["N", 0.6633, 0.6595, 0.0125], ["N", 0.8406, 0.9917, 0.013], ["N", 0.6668, 0.1599, 0.0137], ["N", 0.8288, 0.4923, 0.0136], ["N", 0.9976, 0.8256, 0.0134], ["N", 0.9959, 0.3264, 0.014], ["Ga", 0.1657, 0.6645, 0.0548], ["Ga", 0.3321, 0.9967, 0.056], ["Ga", 0.1641, 0.1664, 0.0565], ["Ga", 0.333, 0.4996, 0.055], ["Ga", 0.5003, 0.8329, 0.055], ["Ga", 0.5023, 0.3354, 0.0562], ["Ga", 0.6667, 0.6661, 0.0547], ["Ga", 0.8346, 0.9988, 0.0547], ["Ga", 0.6673, 0.1661, 0.0551], ["Ga", 0.8333, 0.4992, 0.0549], ["Ga", 0.9996, 0.8327, 0.0549], ["Ga", 0.9992, 0.333, 0.0552], ["N", 0.0, 0.5, 0.0692], ["N", 0.1667, 0.8333, 0.0692], ["N", 0.0, 0.0, 0.0692], ["N", 0.1667, 0.3333, 0.0692], ["N", 0.3333, 0.6667, 0.0692], ["N", 0.3333, 0.1667, 0.0692], ["N", 0.5, 0.5, 0.0692], ["N", 0.6667, 0.8333, 0.0692], ["N", 0.5, 0.0, 0.0692], ["N", 0.6667, 0.3333, 0.0692], ["N", 0.8333, 0.6667, 0.0692], ["N", 0.8333, 0.1667, 0.0692], ["Ga", 0.0, 0.5, 0.111], ["Ga", 0.1667, 0.8333, 0.111], ["Ga", 0.0, 0.0, 0.111], ["Ga", 0.1667, 0.3333, 0.111], ["Ga", 0.3333, 0.6667, 0.111], ["Ga", 0.3333, 0.1667, 0.111], ["Ga", 0.5, 0.5, 0.111], ["Ga", 0.6667, 0.8333, 0.111], ["Ga", 0.5, 0.0, 0.111], ["Ga", 0.6667, 0.3333, 0.111], ["Ga", 0.8333, 0.6667, 0.111], ["Ga", 0.8333, 0.1667, 0.111], ["N", 0.1667, 0.6667, 0.1246], ["N", 0.3333, 1.0, 0.1246], ["N", 0.1667, 0.1667, 0.1246], ["N", 0.3333, 0.5, 0.1246], ["N", 0.5, 0.8333, 0.1246], ["N", 0.5, 0.3333, 0.1246], ["N", 0.6667, 0.6667, 0.1246], ["N", 0.8333, 1.0, 0.1246], ["N", 0.6667, 0.1667, 0.1246], ["N", 0.8333, 0.5, 0.1246], ["N", 0.0, 0.8333, 0.1246], ["N", 1.0, 0.3333, 0.1246], ["Ga", 0.1667, 0.6667, 0.1664], ["Ga", 0.3333, 1.0, 0.1664], ["Ga", 0.1667, 0.1667, 0.1664], ["Ga", 0.3333, 0.5, 0.1664], ["Ga", 0.5, 0.8333, 0.1664], ["Ga", 0.5, 0.3333, 0.1664], ["Ga", 0.6667, 0.6667, 0.1664], ["Ga", 0.8333, 1.0, 0.1664], ["Ga", 0.6667, 0.1667, 0.1664], ["Ga", 0.8333, 0.5, 0.1664], ["Ga", 0.0, 0.8333, 0.1664], ["Ga", 1.0, 0.3333, 0.1664], ["N", 0.0, 0.5, 0.1801], ["N", 0.1667, 0.8333, 0.1801], ["N", 0.0, 0.0, 0.1801], ["N", 0.1667, 0.3333, 0.1801], ["N", 0.3333, 0.6667, 0.1801], ["N", 0.3333, 0.1667, 0.1801], ["N", 0.5, 0.5, 0.1801], ["N", 0.6667, 0.8333, 0.1801], ["N", 0.5, 0.0, 0.1801], ["N", 0.6667, 0.3333, 0.1801], ["N", 0.8333, 0.6667, 0.1801], ["N", 0.8333, 0.1667, 0.1801], ["Ga", 0.0, 0.5, 0.2219], ["Ga", 0.1667, 0.8333, 0.2219], ["Ga", 0.0, 0.0, 0.2219], ["Ga", 0.1667, 0.3333, 0.2219], ["Ga", 0.3333, 0.6667, 0.2219], ["Ga", 0.3333, 0.1667, 0.2219], ["Ga", 0.5, 0.5, 0.2219], ["Ga", 0.6667, 0.8333, 0.2219], ["Ga", 0.5, 0.0, 0.2219], ["Ga", 0.6667, 0.3333, 0.2219], ["Ga", 0.8333, 0.6667, 0.2219], ["Ga", 0.8333, 0.1667, 0.2219], ["N", 0.1667, 0.6667, 0.2356], ["N", 0.3333, 1.0, 0.2356], ["N", 0.1667, 0.1667, 0.2356], ["N", 0.3333, 0.5, 0.2356], ["N", 0.5, 0.8333, 0.2356], ["N", 0.5, 0.3333, 0.2356], ["N", 0.6667, 0.6667, 0.2356], ["N", 0.8333, 1.0, 0.2356], ["N", 0.6667, 0.1667, 0.2356], ["N", 0.8333, 0.5, 0.2356], ["N", 0.0, 0.8333, 0.2356], ["N", 1.0, 0.3333, 0.2356], ["H", 0.3333, 1.0, 0.2574], ["H", 0.1667, 0.1667, 0.2574], ["H", 0.3333, 0.5, 0.2574], ["H", 0.5, 0.8333, 0.2574], ["H", 0.6667, 0.6667, 0.2574], ["H", 0.6667, 0.1667, 0.2574], ["H", 0.8333, 0.5, 0.2574], ["H", 0.0, 0.8333, 0.2574], ["H", 1.0, 0.3333, 0.2574], ["Tb", 0.6013, 0.6079, 0.8591], ["O", 0.6758, 0.8389, 0.6406], ["O", 0.6471, 0.574, 0.8156], ["O", 0.3392, 0.6662, 0.6376], ["O", 0.4994, 0.6788, 0.9075], ["Tb", 0.9283, 0.2192, 0.7191], ["Tb", 0.8638, 0.2991, 0.8307], ["O", 0.1416, 0.792, 0.9592], ["O", 0.3426, 0.6673, 0.9603], ["O", 0.3486, 0.0062, 0.8237], ["O", 0.169, 0.5208, 0.9012], ["O", 0.3681, 0.4811, 0.8634], ["Tb", 0.9297, 0.0192, 0.8424], ["O", 0.3156, 0.101, 0.8988], ["O", 0.3236, 0.5896, 0.6954], ["Tb", 0.2842, 0.99, 0.9402], ["Tb", 0.5467, 0.3862, 0.7884], ["O", 0.8266, 0.7627, 0.7591], ["O", 0.0691, 0.3536, 0.8548], ["O", 0.1297, 0.2913, 0.745], ["O", 0.1803, 0.2889, 0.9012], ["O", 0.262, 0.5151, 0.7749], ["Tb", 0.7732, 0.2611, 0.9372], ["Tb", 0.6484, 0.73, 0.7874], ["O", 0.7886, 0.4317, 0.9076], ["Tb", 0.1577, 0.5058, 0.6622], ["O", 0.6514, 0.3496, 0.6401], ["O", 0.5715, 0.3993, 0.8728], ["O", 0.8298, 0.4676, 0.8528], ["O", 0.5539, 0.5578, 0.698], ["O", 0.7282, 0.1726, 0.6964], ["Tb", 0.9801, 0.6243, 0.9327], ["Tb", 0.994, 0.6723, 0.8361], ["Tb", 0.9956, 0.7961, 0.6615], ["O", 0.771, 0.6811, 0.8984], ["Tb", 0.6609, 0.6517, 0.9391], ["O", 0.8437, 0.137, 0.9612], ["Tb", 0.236, 0.0766, 0.8004], ["O", 0.941, 0.2662, 0.9063], ["O", 0.6395, 0.361, 0.7039], ["Si", 0.7185, 0.0355, 0.7835], ["O", 0.5282, 0.0033, 0.6402], ["Si", 0.9148, 0.5009, 0.7691], ["O", 0.5081, 0.9403, 0.862], ["O", 0.1103, 0.9516, 0.7576], ["Si", 0.9838, 0.8028, 0.7689], ["O", 0.4609, 0.993, 0.9614], ["O", 0.9372, 0.5013, 0.8032], ["Si", 0.9052, 0.8134, 0.8842], ["Si", 0.1066, 0.3822, 0.7696], ["Si", 0.6537, 0.0692, 0.8753], ["O", 0.1658, 0.3341, 0.6394], ["Tb", 0.2704, 0.4554, 0.8214], ["O", 0.7624, 0.1169, 0.7533], ["Tb", 0.321, 0.2605, 0.87], ["O", 0.1513, 0.3122, 0.9611], ["O", 0.8437, 0.2206, 0.6369], ["O", 0.3506, 0.311, 0.814], ["O", 0.9927, 0.5316, 0.6391], ["O", 0.6321, 0.2955, 0.9614], ["Si", 0.7107, 0.3852, 0.8773], ["O", 0.1779, 0.8304, 0.6383], ["Tb", 0.1252, 0.1471, 0.6644], ["Tb", 0.741, 0.045, 0.6618], ["Tb", 0.7261, 0.5715, 0.7236], ["O", 0.4735, 0.6965, 0.8289], ["Tb", 0.5069, 0.8573, 0.936], ["O", 0.0911, 0.0224, 0.9605], ["Tb", 0.4982, 0.3622, 0.6692], ["O", 0.4789, 0.486, 0.9595], ["O", 0.1502, 0.0845, 0.8437], ["O", 0.4145, 0.1869, 0.763], ["Tb", 0.3479, 0.6834, 0.8765], ["O", 0.9424, 0.9676, 0.8941], ["O", 0.9983, 0.4006, 0.6933], ["O", 0.9881, 0.6618, 0.7571], ["O", 0.3362, 0.1662, 0.6418], ["O", 0.6637, 0.2217, 0.8679], ["O", 0.6655, 0.8264, 0.9598], ["O", 0.0364, 0.7819, 0.8828], ["O", 0.6521, 0.0518, 0.9093], ["Tb", 0.82, 0.3928, 0.6711], ["O", 0.8617, 0.618, 0.6872], ["Tb", 0.3519, 0.9913, 0.6627], ["O", 0.0466, 0.3069, 0.8004], ["Tb", 0.2598, 0.0894, 0.7253], ["O", 0.4996, 0.5092, 0.6383], ["O", 0.7883, 0.0881, 0.8573], ["Tb", 0.3557, 0.4707, 0.7268], ["O", 0.3229, 0.8411, 0.907], ["O", 0.9596, 0.4618, 0.9592], ["O", 0.5405, 0.5349, 0.7589], ["O", 0.0185, 0.8225, 0.8031], ["O", 0.9913, 0.4197, 0.7553], ["Si", 0.085, 0.3589, 0.8897], ["Tb", 0.3022, 0.4845, 0.9371], ["O", 0.9916, 0.9664, 0.6372], ["Tb", 0.2762, 0.9345, 0.8698], ["O", 0.9318, 0.0839, 0.6875], ["Tb", 0.4471, 0.8805, 0.817], ["O", 0.7483, 0.4204, 0.7603], ["O", 0.8148, 0.9772, 0.7991], ["O", 0.5693, 0.8855, 0.7789], ["O", 0.6848, 0.1287, 0.8058], ["O", 0.8384, 0.6573, 0.9598], ["O", 0.8486, 0.7954, 0.8506], ["Tb", 0.5024, 0.6693, 0.6642], ["O", 0.1476, 0.9675, 0.6865], ["Tb", 0.0026, 0.1272, 0.934], ["Tb", 0.606, 0.1876, 0.7312], ["O", 0.3013, 0.2759, 0.6993], ["O", 0.2203, 0.7278, 0.8435], ["O", 0.4188, 0.0545, 0.7072]]}, "structure_after_r2scan": {"lattice_angstrom": [[9.567, 5.524, 0.0], [-9.567, 5.524, 0.0], [0.0, 0.0, 46.813]], "sites_fractional": [["Ga", 1.0, 0.5063, 0.6005], ["Ga", 0.1728, 0.8329, 0.5991], ["Ga", 0.998, 0.999, 0.5987], ["Ga", 0.1688, 0.3378, 0.5996], ["Ga", 0.3367, 0.6701, 0.5987], ["Ga", 0.3347, 0.169, 0.601], ["Ga", 0.4982, 0.5008, 0.5993], ["Ga", 0.6702, 0.8391, 0.6007], ["Ga", 0.5089, 0.0026, 0.6007], ["Ga", 0.6621, 0.3329, 0.6015], ["Ga", 0.8319, 0.6653, 0.5907], ["Ga", 0.8392, 0.1814, 0.5989], ["N", 0.1682, 0.6676, 0.5851], ["N", 0.3386, 0.0037, 0.5869], ["N", 0.1673, 0.1674, 0.5866], ["N", 0.3348, 0.5019, 0.585], ["N", 0.5045, 0.8363, 0.5854], ["N", 0.4983, 0.3346, 0.586], ["N", 0.6667, 0.6704, 0.5856], ["N", 0.8348, 0.007, 0.5862], ["N", 0.6677, 0.172, 0.5856], ["N", 0.8301, 0.4972, 0.5854], ["N", 0.0028, 0.8326, 0.5852], ["N", 0.0062, 0.3436, 0.5852], ["Ga", 0.1669, 0.6662, 0.544], ["Ga", 0.3352, 0.0014, 0.5448], ["Ga", 0.1678, 0.1677, 0.5445], ["Ga", 0.3329, 0.5, 0.544], ["Ga", 0.5004, 0.8342, 0.5442], ["Ga", 0.4997, 0.333, 0.5445], ["Ga", 0.664, 0.6672, 0.5432], ["Ga", 0.8329, 0.0012, 0.5444], ["Ga", 0.6662, 0.1671, 0.5443], ["Ga", 0.8329, 0.4966, 0.5433], ["Ga", 0.0027, 0.8352, 0.543], ["Ga", 0.0013, 0.3348, 0.5441], ["N", 0.0, 0.5, 0.5302], ["N", 0.1667, 0.8333, 0.5302], ["N", 0.0, 0.0, 0.5302], ["N", 0.1667, 0.3333, 0.5302], ["N", 0.3333, 0.6667, 0.5302], ["N", 0.3333, 0.1667, 0.5302], ["N", 0.5, 0.5, 0.5302], ["N", 0.6667, 0.8333, 0.5302], ["N", 0.5, 0.0, 0.5302], ["N", 0.6667, 0.3333, 0.5302], ["N", 0.8333, 0.6667, 0.5302], ["N", 0.8333, 0.1667, 0.5302], ["Ga", 0.0, 0.5, 0.4884], ["Ga", 0.1667, 0.8333, 0.4884], ["Ga", 0.0, 0.0, 0.4884], ["Ga", 0.1667, 0.3333, 0.4884], ["Ga", 0.3333, 0.6667, 0.4884], ["Ga", 0.3333, 0.1667, 0.4884], ["Ga", 0.5, 0.5, 0.4884], ["Ga", 0.6667, 0.8333, 0.4884], ["Ga", 0.5, 0.0, 0.4884], ["Ga", 0.6667, 0.3333, 0.4884], ["Ga", 0.8333, 0.6667, 0.4884], ["Ga", 0.8333, 0.1667, 0.4884], ["N", 0.1667, 0.6667, 0.4747], ["N", 0.3333, 1.0, 0.4747], ["N", 0.1667, 0.1667, 0.4747], ["N", 0.3333, 0.5, 0.4747], ["N", 0.5, 0.8333, 0.4747], ["N", 0.5, 0.3333, 0.4747], ["N", 0.6667, 0.6667, 0.4747], ["N", 0.8333, 1.0, 0.4747], ["N", 0.6667, 0.1667, 0.4747], ["N", 0.8333, 0.5, 0.4747], ["N", 0.0, 0.8333, 0.4747], ["N", 1.0, 0.3333, 0.4747], ["Ga", 0.1667, 0.6667, 0.4329], ["Ga", 0.3333, 1.0, 0.4329], ["Ga", 0.1667, 0.1667, 0.4329], ["Ga", 0.3333, 0.5, 0.4329], ["Ga", 0.5, 0.8333, 0.4329], ["Ga", 0.5, 0.3333, 0.4329], ["Ga", 0.6667, 0.6667, 0.4329], ["Ga", 0.8333, 1.0, 0.4329], ["Ga", 0.6667, 0.1667, 0.4329], ["Ga", 0.8333, 0.5, 0.4329], ["Ga", 0.0, 0.8333, 0.4329], ["Ga", 1.0, 0.3333, 0.4329], ["N", 0.0, 0.5, 0.4192], ["N", 0.1667, 0.8333, 0.4192], ["N", 0.0, 0.0, 0.4192], ["N", 0.1667, 0.3333, 0.4192], ["N", 0.3333, 0.6667, 0.4192], ["N", 0.3333, 0.1667, 0.4192], ["N", 0.5, 0.5, 0.4192], ["N", 0.6667, 0.8333, 0.4192], ["N", 0.5, 0.0, 0.4192], ["N", 0.6667, 0.3333, 0.4192], ["N", 0.8333, 0.6667, 0.4192], ["N", 0.8333, 0.1667, 0.4192], ["Ga", 0.0, 0.5, 0.3774], ["Ga", 0.1667, 0.8333, 0.3774], ["Ga", 0.0, 0.0, 0.3774], ["Ga", 0.1667, 0.3333, 0.3774], ["Ga", 0.3333, 0.6667, 0.3774], ["Ga", 0.3333, 0.1667, 0.3774], ["Ga", 0.5, 0.5, 0.3774], ["Ga", 0.6667, 0.8333, 0.3774], ["Ga", 0.5, 0.0, 0.3774], ["Ga", 0.6667, 0.3333, 0.3774], ["Ga", 0.8333, 0.6667, 0.3774], ["Ga", 0.8333, 0.1667, 0.3774], ["N", 0.1667, 0.6667, 0.3638], ["N", 0.3333, 1.0, 0.3638], ["N", 0.1667, 0.1667, 0.3638], ["N", 0.3333, 0.5, 0.3638], ["N", 0.5, 0.8333, 0.3638], ["N", 0.5, 0.3333, 0.3638], ["N", 0.6667, 0.6667, 0.3638], ["N", 0.8333, 1.0, 0.3638], ["N", 0.6667, 0.1667, 0.3638], ["N", 0.8333, 0.5, 0.3638], ["N", 0.0, 0.8333, 0.3638], ["N", 1.0, 0.3333, 0.3638], ["H", 0.3333, 1.0, 0.342], ["H", 0.1667, 0.1667, 0.342], ["H", 0.3333, 0.5, 0.342], ["H", 0.5, 0.8333, 0.342], ["H", 0.6667, 0.6667, 0.342], ["H", 0.6667, 0.1667, 0.342], ["H", 0.8333, 0.5, 0.342], ["H", 0.0, 0.8333, 0.342], ["H", 1.0, 0.3333, 0.342], ["Ga", 0.9927, 0.4886, 0.9985], ["Ga", 0.1579, 0.8186, 0.9988], ["Ga", 0.013, 0.9964, 0.9978], ["Ga", 0.1622, 0.3292, 0.0003], ["Ga", 0.3328, 0.6654, 0.9995], ["Ga", 0.3311, 0.1655, 0.008], ["Ga", 0.4938, 0.4935, 0.9994], ["Ga", 0.6701, 0.8322, 0.9997], ["Ga", 0.4989, 0.0013, 0.0002], ["Ga", 0.6633, 0.3284, 0.9991], ["Ga", 0.8344, 0.6605, 0.9994], ["Ga", 0.8354, 0.1577, 0.0001], ["N", 0.1623, 0.6573, 0.0132], ["N", 0.3259, 0.9933, 0.0133], ["N", 0.1652, 0.1659, 0.0152], ["N", 0.3305, 0.497, 0.0136], ["N", 0.5015, 0.8338, 0.0132], ["N", 0.4988, 0.3318, 0.0146], ["N", 0.6649, 0.6606, 0.0125], ["N", 0.8415, 0.9935, 0.0131], ["N", 0.6683, 0.1621, 0.0137], ["N", 0.8304, 0.4943, 0.0137], ["N", 0.9991, 0.8276, 0.0135], ["N", 0.997, 0.3278, 0.0141], ["Ga", 0.1656, 0.6646, 0.0548], ["Ga", 0.3321, 0.997, 0.056], ["Ga", 0.1641, 0.1667, 0.0565], ["Ga", 0.3329, 0.4998, 0.0551], ["Ga", 0.5004, 0.8332, 0.0549], ["Ga", 0.5022, 0.3356, 0.0563], ["Ga", 0.667, 0.6661, 0.0546], ["Ga", 0.8348, 0.9992, 0.0548], ["Ga", 0.6676, 0.1665, 0.0551], ["Ga", 0.8335, 0.4996, 0.055], ["Ga", 0.9996, 0.8328, 0.055], ["Ga", 0.9993, 0.3333, 0.0553], ["N", 0.0, 0.5, 0.0692], ["N", 0.1667, 0.8333, 0.0692], ["N", 0.0, 0.0, 0.0692], ["N", 0.1667, 0.3333, 0.0692], ["N", 0.3333, 0.6667, 0.0692], ["N", 0.3333, 0.1667, 0.0692], ["N", 0.5, 0.5, 0.0692], ["N", 0.6667, 0.8333, 0.0692], ["N", 0.5, 0.0, 0.0692], ["N", 0.6667, 0.3333, 0.0692], ["N", 0.8333, 0.6667, 0.0692], ["N", 0.8333, 0.1667, 0.0692], ["Ga", 0.0, 0.5, 0.111], ["Ga", 0.1667, 0.8333, 0.111], ["Ga", 0.0, 0.0, 0.111], ["Ga", 0.1667, 0.3333, 0.111], ["Ga", 0.3333, 0.6667, 0.111], ["Ga", 0.3333, 0.1667, 0.111], ["Ga", 0.5, 0.5, 0.111], ["Ga", 0.6667, 0.8333, 0.111], ["Ga", 0.5, 0.0, 0.111], ["Ga", 0.6667, 0.3333, 0.111], ["Ga", 0.8333, 0.6667, 0.111], ["Ga", 0.8333, 0.1667, 0.111], ["N", 0.1667, 0.6667, 0.1246], ["N", 0.3333, 1.0, 0.1246], ["N", 0.1667, 0.1667, 0.1246], ["N", 0.3333, 0.5, 0.1246], ["N", 0.5, 0.8333, 0.1246], ["N", 0.5, 0.3333, 0.1246], ["N", 0.6667, 0.6667, 0.1246], ["N", 0.8333, 1.0, 0.1246], ["N", 0.6667, 0.1667, 0.1246], ["N", 0.8333, 0.5, 0.1246], ["N", 0.0, 0.8333, 0.1246], ["N", 1.0, 0.3333, 0.1246], ["Ga", 0.1667, 0.6667, 0.1664], ["Ga", 0.3333, 1.0, 0.1664], ["Ga", 0.1667, 0.1667, 0.1664], ["Ga", 0.3333, 0.5, 0.1664], ["Ga", 0.5, 0.8333, 0.1664], ["Ga", 0.5, 0.3333, 0.1664], ["Ga", 0.6667, 0.6667, 0.1664], ["Ga", 0.8333, 1.0, 0.1664], ["Ga", 0.6667, 0.1667, 0.1664], ["Ga", 0.8333, 0.5, 0.1664], ["Ga", 0.0, 0.8333, 0.1664], ["Ga", 1.0, 0.3333, 0.1664], ["N", 0.0, 0.5, 0.1801], ["N", 0.1667, 0.8333, 0.1801], ["N", 0.0, 0.0, 0.1801], ["N", 0.1667, 0.3333, 0.1801], ["N", 0.3333, 0.6667, 0.1801], ["N", 0.3333, 0.1667, 0.1801], ["N", 0.5, 0.5, 0.1801], ["N", 0.6667, 0.8333, 0.1801], ["N", 0.5, 0.0, 0.1801], ["N", 0.6667, 0.3333, 0.1801], ["N", 0.8333, 0.6667, 0.1801], ["N", 0.8333, 0.1667, 0.1801], ["Ga", 0.0, 0.5, 0.2219], ["Ga", 0.1667, 0.8333, 0.2219], ["Ga", 0.0, 0.0, 0.2219], ["Ga", 0.1667, 0.3333, 0.2219], ["Ga", 0.3333, 0.6667, 0.2219], ["Ga", 0.3333, 0.1667, 0.2219], ["Ga", 0.5, 0.5, 0.2219], ["Ga", 0.6667, 0.8333, 0.2219], ["Ga", 0.5, 0.0, 0.2219], ["Ga", 0.6667, 0.3333, 0.2219], ["Ga", 0.8333, 0.6667, 0.2219], ["Ga", 0.8333, 0.1667, 0.2219], ["N", 0.1667, 0.6667, 0.2356], ["N", 0.3333, 1.0, 0.2356], ["N", 0.1667, 0.1667, 0.2356], ["N", 0.3333, 0.5, 0.2356], ["N", 0.5, 0.8333, 0.2356], ["N", 0.5, 0.3333, 0.2356], ["N", 0.6667, 0.6667, 0.2356], ["N", 0.8333, 1.0, 0.2356], ["N", 0.6667, 0.1667, 0.2356], ["N", 0.8333, 0.5, 0.2356], ["N", 0.0, 0.8333, 0.2356], ["N", 1.0, 0.3333, 0.2356], ["H", 0.3333, 1.0, 0.2574], ["H", 0.1667, 0.1667, 0.2574], ["H", 0.3333, 0.5, 0.2574], ["H", 0.5, 0.8333, 0.2574], ["H", 0.6667, 0.6667, 0.2574], ["H", 0.6667, 0.1667, 0.2574], ["H", 0.8333, 0.5, 0.2574], ["H", 0.0, 0.8333, 0.2574], ["H", 1.0, 0.3333, 0.2574], ["Tb", 0.6018, 0.6146, 0.8598], ["O", 0.6772, 0.8412, 0.64], ["O", 0.6457, 0.5792, 0.8161], ["O", 0.3406, 0.6687, 0.6373], ["O", 0.5007, 0.6822, 0.9079], ["Tb", 0.927, 0.219, 0.7196], ["Tb", 0.8652, 0.3035, 0.8311], ["O", 0.1453, 0.7947, 0.9596], ["O", 0.3434, 0.6697, 0.9606], ["O", 0.3487, 0.0137, 0.8236], ["O", 0.1673, 0.5266, 0.9014], ["O", 0.368, 0.4873, 0.8642], ["Tb", 0.9313, 0.0234, 0.8421], ["O", 0.3159, 0.1071, 0.8992], ["O", 0.3233, 0.5931, 0.6953], ["Tb", 0.2866, 0.9947, 0.9404], ["Tb", 0.5472, 0.3913, 0.7886], ["O", 0.8267, 0.7662, 0.759], ["O", 0.0715, 0.3594, 0.8549], ["O", 0.1289, 0.2917, 0.7457], ["O", 0.1792, 0.2941, 0.9014], ["O", 0.2624, 0.519, 0.7745], ["Tb", 0.7698, 0.2624, 0.9373], ["Tb", 0.647, 0.7341, 0.7874], ["O", 0.7885, 0.438, 0.9082], ["Tb", 0.1572, 0.5077, 0.6619], ["O", 0.6504, 0.3483, 0.64], ["O", 0.5724, 0.4051, 0.8733], ["O", 0.8291, 0.471, 0.8531], ["O", 0.5522, 0.5581, 0.6983], ["O", 0.7267, 0.1738, 0.6966], ["Tb", 0.9877, 0.6268, 0.9325], ["Tb", 0.9939, 0.6775, 0.8362], ["Tb", 0.9949, 0.7975, 0.6613], ["O", 0.7716, 0.6868, 0.8982], ["Tb", 0.6631, 0.6503, 0.9394], ["O", 0.8436, 0.1393, 0.9613], ["Tb", 0.2349, 0.0825, 0.8001], ["O", 0.9408, 0.2726, 0.9062], ["O", 0.6394, 0.3635, 0.7044], ["Si", 0.7165, 0.0394, 0.7838], ["O", 0.5298, 0.0055, 0.6399], ["Si", 0.9157, 0.5046, 0.7694], ["O", 0.5077, 0.9468, 0.8622], ["O", 0.1095, 0.9536, 0.7573], ["Si", 0.9833, 0.8063, 0.7689], ["O", 0.466, 0.9996, 0.9616], ["O", 0.9372, 0.5053, 0.8034], ["Si", 0.9071, 0.8178, 0.8842], ["Si", 0.107, 0.3857, 0.7698], ["Si", 0.6542, 0.0737, 0.8756], ["O", 0.1677, 0.338, 0.639], ["Tb", 0.2711, 0.4626, 0.8217], ["O", 0.7608, 0.1223, 0.7539], ["Tb", 0.3216, 0.2661, 0.87], ["O", 0.1536, 0.3147, 0.9614], ["O", 0.8489, 0.2223, 0.637], ["O", 0.3503, 0.3166, 0.8145], ["O", 0.9907, 0.5339, 0.6391], ["O", 0.6319, 0.3024, 0.9618], ["Si", 0.7115, 0.3909, 0.8778], ["O", 0.1784, 0.8317, 0.6383], ["Tb", 0.1237, 0.1501, 0.6642], ["Tb", 0.741, 0.0464, 0.6618], ["Tb", 0.7261, 0.5746, 0.7239], ["O", 0.4748, 0.7028, 0.8296], ["Tb", 0.511, 0.8605, 0.9364], ["O", 0.0922, 0.025, 0.9609], ["Tb", 0.497, 0.3632, 0.6695], ["O", 0.4784, 0.4859, 0.9599], ["O", 0.1525, 0.0885, 0.8441], ["O", 0.4125, 0.1921, 0.7629], ["Tb", 0.3486, 0.6901, 0.8766], ["O", 0.9446, 0.972, 0.894], ["O", 0.9985, 0.4004, 0.6936], ["O", 0.9897, 0.666, 0.7575], ["O", 0.3352, 0.1681, 0.6416], ["O", 0.6644, 0.2267, 0.869], ["O", 0.6682, 0.8263, 0.9602], ["O", 0.0379, 0.7859, 0.8834], ["O", 0.6537, 0.0539, 0.9094], ["Tb", 0.8188, 0.395, 0.6717], ["O", 0.8603, 0.6172, 0.6871], ["Tb", 0.3528, 0.9953, 0.6624], ["O", 0.047, 0.3123, 0.8006], ["Tb", 0.2575, 0.0941, 0.7251], ["O", 0.5012, 0.5118, 0.6383], ["O", 0.7881, 0.0915, 0.8576], ["Tb", 0.3543, 0.4737, 0.727], ["O", 0.3232, 0.8465, 0.9074], ["O", 0.9604, 0.462, 0.9596], ["O", 0.5407, 0.5395, 0.7591], ["O", 0.0171, 0.8283, 0.803], ["O", 0.9922, 0.4238, 0.7554], ["Si", 0.0849, 0.3646, 0.8898], ["Tb", 0.3042, 0.4875, 0.9368], ["O", 0.9899, 0.9683, 0.637], ["Tb", 0.2759, 0.9414, 0.8696], ["O", 0.9301, 0.0822, 0.688], ["Tb", 0.4467, 0.8866, 0.817], ["O", 0.7496, 0.4251, 0.7605], ["O", 0.8139, 0.9823, 0.799], ["O", 0.5683, 0.89, 0.7786], ["O", 0.6812, 0.13, 0.8065], ["O", 0.8439, 0.66, 0.9598], ["O", 0.8528, 0.8001, 0.8505], ["Tb", 0.5041, 0.6726, 0.6642], ["O", 0.1472, 0.9698, 0.6861], ["Tb", 0.0039, 0.1305, 0.934], ["Tb", 0.6042, 0.19, 0.7319], ["O", 0.2974, 0.2795, 0.6989], ["O", 0.2204, 0.7334, 0.8432], ["O", 0.4175, 0.0601, 0.7071]]}, "definitions": "The barrier for holes is the channel's valence edge less the insulator's, and that for electrons is the insulator's conduction edge less the channel's. By our own rule, the glass's valence edge passes over one filled level for every 20 anions, which in oxides usually puts it 0.2 to 0.7 eV under the highest, and with nitrogen can put it further. Its conduction edge passes over up to as many empty levels that are spread over fewer than ten atoms.", "run_times": ["r²SCAN and HSE06 on the channel's crystal in our DFT code (4 atoms): 11 s on 16 vCPUs (Intel Xeon).", "melt, quench and vibrations of the glass with PET-MAD, 6 runs (104 atoms): 1,886 to 2,023 s each on 4 vCPUs (AMD EPYC).", "r²SCAN relaxation of the glass in our DFT code, 6 runs (104 atoms): 145 to 637 s each on 16 vCPUs (AMD EPYC, Intel Xeon).", "levels of the glass in our DFT code, once with HSE06 and twice with dielectric-dependent PBE0, 6 runs (104 atoms): 287 to 531 s each on 16 vCPUs (Intel Xeon).", "melt and quench of the insulator on the channel with PET-MAD, 10 runs (281 atoms): 754 to 1,422 s each on 16 vCPUs (AMD EPYC, Intel Xeon).", "r²SCAN relaxation of the stack in our DFT code, 10 runs (371 atoms): 387 to 1,198 s each on 16 vCPUs (Intel Xeon)."]}